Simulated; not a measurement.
{"formula": "Rb(NH3)2F", "space_group": "C2/c", "property": "effective masses", "method": {"name": "r²SCAN without spin–orbit coupling or phonons, as the bare bands' conductivity masses, averaged over each edge's carriers at 300 K", "program": "The DFT code and BoltzTraP2 26.3.1", "known_error": "We have no test on bands as narrow as its holes', whose masses depend strongly on the functional, and whose real carriers often hop as small polarons, while in our tests the electrons' masses of 12 semiconductors were 8% off HSE06's."}, "notes": ["A carrier's mass is the harmonic mean over directions.", "The distance to the next band is the least at one k-point, among the states within 0.1 eV of the edge.", "The remaining notes are on the crystal's structure and ground state.", "The gap in r²SCAN is typically 20 to 30% too narrow, by our tests."], "structure": {"cell": {"a": 6.336, "b": 11.369, "c": 5.599, "beta": 99.85}, "sites": [["Rb", "4e", 0, 0.1634, 0.25], ["N", "8f", 0.2317, 0.4275, 0.1181], ["H", "8f", 0.1039, 0.3907, 1.0077], ["H", "8f", 0.1718, 0.1417, 0.8165], ["H", "8f", 0.1831, 0.4661, 0.2629], ["F", "4e", 0, 0.7269, 0.25]], "relaxed_in": "r²SCAN", "starting_structure": "a calculated one from the Alexandria database"}, "values": {"electron_mass_mₑ": 0.5, "electron_masses_by_direction_mₑ": {"along [101]": 0.48, "along b": 0.5, "at 8° from [10−1]": 0.52}, "electron_density_of_states_mass_mₑ": 0.5, "effective_density_of_conduction_states_at_300_K_per_cm3": 8.7e+18, "conduction_bottom_at": "Γ", "distance_to_the_next_conduction_band_eV": 2.62, "hole_mass_mₑ": 3.4, "hole_masses_by_direction_mₑ": {"at 10° from [10−1]": 1.8, "along b": 5.7, "at 17° from [101]": 6.7}, "hole_density_of_states_mass_mₑ": 3.6, "effective_density_of_valence_states_at_300_K_per_cm3": 1.7e+20, "valence_top_at": "Γ", "distance_to_the_next_valence_band_eV": 0.21}, "ground_state": {"method": "r²SCAN", "program": "dft", "energy_above_hull_meV_per_atom": 18, "magnetic_order": "none"}, "run_times": {"this_property": ["r²SCAN single point with band energies, 5 runs (20 atoms, 45 k-points): from 3 s (bands at 84 k-points) to 14 s (bands at 276 k-points) on 16 vCPUs, summing to 35 s.", "BoltzTraP2, band interpolation and Boltzmann transport (20 atoms, 4 bands, 512 irreducible k-points): 5 s on 4 vCPUs (AMD EPYC).", "Together these used 9.7 vCPU-minutes."]}}